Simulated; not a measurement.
{"formula": "RbCrF4", "space_group": "C2/c", "property": "magnetic ground state among collinear orders", "method": {"name": "r²SCAN+U (U = 1 eV on Cr)", "program": "dft", "known_error": "On oxides and halides with a U in our tests, it told rightly whether a magnet has a net moment or is an antiferromagnet in 158 of 184, missed measured ordered moments by 0.3 μB on average, and gave an order to 10 of 11 that really have none. Its competing phases and elements may have used any of our builds. Put on one zero, their energies agreed within 0.13 meV per atom in nine of ten, but about one magnetic run in fifty ended in another state."}, "notes": ["The moments are spins alone, and a site's is that within a sphere whose radius is about 0.4 of its atom's shortest bond.", "In our tests on five chlorides and bromides, the gap in r²SCAN with a U was up to 1.5 eV too narrow. We have tested no fluoride, whose gap may be several eV too narrow."], "caution": "Some of these results are doubtful; see the notes after them.", "structure": {"cell": {"a": 13.809, "b": 5.251, "c": 5.249, "beta": 111.23}, "sites": [["Rb", "4e", 0, 0.2388, 0.25], ["Cr", "4c", 0.25, 0.25, 0], ["F", "8f", 0.105, 0.2881, 0.849], ["F", "8f", 0.2331, 0.0659, 0.2995]], "relaxed_in": "r²SCAN+U (U = 1 eV on Cr)", "starting_structure": "a calculated one from the Alexandria database"}, "values": {"magnetic_order": "antiferromagnetic", "kind_of_order_is_decided_in_this_method": true, "net_moment_μB_per_formula_unit": 0.0, "site_moments_μB": {"Cr": [2.37, -2.37]}, "list_of_orders": [{"order": "the ground state's order (spins opposed in all of the Cr–Cr pairs at 3.71 Å, all at 6.44 Å and none at 7.39 Å)", "energy_meV_per_magnetic_atom": -6.8}, {"order": "spins opposed in all of the Cr–Cr pairs at 3.71 Å, none at 6.44 Å and all at 7.39 Å", "energy_meV_per_magnetic_atom": -6.7}, {"order": "spins opposed in half of the Cr–Cr pairs at 3.71 Å, all at 6.44 Å and half at 7.39 Å", "energy_meV_per_magnetic_atom": -3.3}, {"order": "spins opposed in half of the Cr–Cr pairs at 3.71 Å, none at 6.44 Å and half at 7.39 Å", "energy_meV_per_magnetic_atom": -3.3}, {"order": "parallel spins", "energy_meV_per_magnetic_atom": 0}]}, "ground_state": {"method": "r²SCAN+U", "program": "dft", "energy_above_hull_meV_per_atom": 1}, "notes_on_the_results": {"notes": ["By their coarse meshes of k-points, the list's energies can be several meV off.", "Spins are opposed in all of the Cr–Cr pairs at 3.71 Å and in none at 5.25 Å. The spins form alternating (001) layers, 2.4 Å apart. The pairs that F bridges at over 140° are Cr–F–Cr at 3.71 Å (148°), all opposed.", "This is the lowest state found from ten collinear starts. The list's distances and energies, per Cr, are from rougher runs with fewer k-points, on the structure relaxed from parallel spins. With the full k-points, and relaxed only where that promised a gain, this state lies 6.8 meV per Cr below parallel spins. Relaxing this order promised next to no gain, so its structure is the one to which the parallel start relaxed. The list leaves out further states, from −3.0 up."]}}